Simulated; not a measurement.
{"formula": "ZrRhCu2", "space_group": "I-4m2", "property": "orbital make-up of the electronic states", "method": {"name": "r²SCAN, with Löwdin's projections of the states", "program": "our DFT code", "known_error": "In our tests on 61 crystals, our DFT code and VASP agreed within 0.05 eV on a centre and 1 point on a share nine times in ten, but another choice of orbitals often changes a share by 10 to 60% of itself, and typically moves a centre by 0.1 eV, or by 0.3 for an early metal's d and 0.7 for a metal's p."}, "notes": ["Our DFT code projects the states on free atoms' orbitals, made orthogonal by Löwdin's method, and our own script averages over energy, so counts and shares are approximate.", "A shell's centre is the mean energy of the middle 80% of its filled states, over all its element's atoms, and its marks are the means around their 10% and 90% points. Its count includes its share of the bonds, so a formally empty shell has one too.", "Energies are from the Fermi level, and states are counted down to −12 eV, or −17 for Zr 4d. A shell may have gaps between its marks, so its centre is a mean and needn't be a level. Weight in a distant band can pull a mark far out, and the centre too.", "Densities of states are of both spins, and are converged to about 5%, except beside narrow peaks and in dips. Those at the Fermi level are averaged over about 0.1 eV, so beside a steep edge they take in its tail.", "The rest of the states lies in shells that aren't named, such as most elements' outer s, or in no orbital, as between the atoms. Most metals' empty p shells aren't projected on, so their neighbours' counts and shares take in part of that weight."], "caution": "The crystal's structure or ground state is in some doubt; see the notes after the results.", "values": {"filled_shells": {"Zr 4d": {"electrons_per_atom": 3.2, "centre_eV": -2.87, "lower_mark_eV": -5.2, "upper_mark_eV": -0.5}, "Rh 4d": {"electrons_per_atom": 8.4, "centre_eV": -2.63, "lower_mark_eV": -4.6, "upper_mark_eV": -1.2}, "Cu 3d": {"electrons_per_atom": 9.7, "centre_eV": -3.39, "lower_mark_eV": -4.4, "upper_mark_eV": -2.1}}, "states_at_the_fermi_level_per_eV_per_atom": 0.43, "mean_states_per_eV_per_atom_in_ranges_from_the_fermi_level": {"−1.5 to 0 eV": 0.58, "−0.3 to 0 eV": 0.42, "0 to 0.3 eV": 0.43, "0 to 1.5 eV": 0.54}, "shares_at_the_fermi_level_percent": {"Zr 4d": 47, "Rh 4d": 15, "Cu 3d": 10, "the rest": 29}, "states_at_the_fermi_level_per_eV_per_atom_of_its_element": {"Zr 4d": 0.81, "Rh 4d": 0.25, "Cu 3d": 0.082}}, "structure": {"cell": {"a": 3.861, "c": 7.798}, "sites": [["Zr", "2a", 0, 0, 0], ["Rh", "2c", 0, 0.5, 0.25], ["Cu", "2b", 0, 0, 0.5], ["Cu", "2d", 0, 0.5, 0.75]], "relaxed_in": "r²SCAN", "starting_structure": "a calculated one from the Alexandria database"}, "ground_state": {"method": "r²SCAN", "program": "our DFT code", "energy_above_hull_meV_per_atom": 64, "magnetic_order": "none"}, "notes_on_the_results": {"notes": ["Within 1.5 eV of the Fermi level the density of states, per eV and atom and averaged over about 0.1 eV, is highest (1.32) at +0.90 eV. It stays above half of that from +0.78 to +1.13 eV. Within 1.5 eV of the Fermi level it is lowest (0.19) at +0.60 eV.", "The remaining notes are on the crystal's structure and ground state.", "Another structure of this formula, one from Alexandria in space group I4/mmm, lies 62 meV per atom below the crystal."]}, "run_times": {"this_property": ["Our DFT code, r²SCAN single point with density of states (4 atoms, 10×10×10 k-mesh, 19×19×19 k-mesh for the density of states): 62 s on 4 vCPUs (Intel Xeon)."]}}